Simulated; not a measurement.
{"material": "amorphous Ta₆₁Al₁₉Nb₁₂Si₈ oxide", "family": "optical oxide films and glasses", "design": {"base": "Ta", "second": "Si", "second_percent": 8, "third": "Nb", "third_percent": 12, "fourth": "Al", "fourth_percent": 19}, "nominal_atomic_percent": {"Al": 5.81, "Nb": 3.67, "O": 69.42, "Si": 2.45, "Ta": 18.65}, "method": "One cell of this glass, which learned potentials quenched from the melt and DFT then relaxed. One cell's values scatter about the glass's. Springs kept the hot anions from pairing. So fast a quench leaves more disorder than a real glass has, and the composition may really crystallise or unmix. VASP then calculated the cells in r²SCAN+rVV10 at one k-point, without spin. A cell counts as relaxed if no force is over 0.15 eV/Å. A learned potential proposes how the ions follow a strain or a field, and directions in which it slides are pinned. That can leave one cell's modulus a fifth too high. The moduli are Voigt's averages, an upper bound. Neighbours are counted within 1.32 times the cation's usual distance to its three nearest anions, and their means are over the cations. The mean bond length averages each kind of bond's median. The formation energy is from the elements' crystals and molecules, whose runs had their own cutoff and k-meshes, with no correction. The electrons' responses are plain r²SCAN's. The spectrum is of independent electrons on a finer mesh, with the empty bands raised by HSE06's shift. Tauc's line is fitted where α is 30,000 to 200,000 per cm, and no gap is given where it ends well below the cells' lowest transitions. The index is at 633 nm, from ε∞ in a finite field, with that spectrum's dispersion.", "check_against_measurements": {"summary": "Against measurements on dense films and bulk glasses of oxides and oxynitrides, this method's mean error, and its root-mean-square error in a change, were: density 1% low and 5% (45 cases); Young's modulus 18% low and 21% (29 cases); index 1% high and 3% (34 cases); dielectric constant κ 3% low and 37% (76 cases); Tauc gap 13% low and 23% (31 cases, and 1 with no value). Over amorphous materials of all sorts, they were 1% high and 2% for 50 bond lengths, and 1% high and 13% for 53 coordination numbers. No formation energy or thermal conductivity was compared.", "properties": {"density": {"bar": "met", "least_change_taken_as_resolved": "12%"}, "Young's modulus": {"bar": "missed, with an error in a change of 21% (23% among films), against a bar of 11% and 64% for predicting no change", "least_change_taken_as_resolved": "26%"}, "refractive index": {"bar": "missed, with an error in a change of 4.1% among films, against a bar of 3.5% and 19% for predicting no change", "least_change_taken_as_resolved": "7%"}, "dielectric constant κ": {"bar": "missed, with an error in a change of 37% (45% among films), against a bar of 15% and 90% for predicting no change", "least_change_taken_as_resolved": "57%"}, "Tauc gap": {"bar": "missed, with an error in a change of 23%, against a bar of 9% and 39% for predicting no change", "least_change_taken_as_resolved": "26%"}, "mean bond length": {"bar": "missed, with an error in a change of 2.7% among films, against a bar of 2% and 22% for predicting no change", "least_change_taken_as_resolved": "4%"}, "mean coordination number": {"bar": "missed, with an error in a change of 13% (15% among films), against a bar of 10% and 69% for predicting no change", "least_change_taken_as_resolved": "17%"}}}, "atoms_in_the_cell": {"Al": 6, "Nb": 4, "O": 70, "Si": 3, "Ta": 18}, "density_g_per_cm3": 6.247, "youngs_modulus_gpa": 76.931, "mean_coordination": 5.097, "mean_bond_length_angstrom": 1.914, "formation_energy_ev_per_atom": -2.993, "static_dielectric_constant": 15.341, "refractive_index": 2.027, "tauc_gap_ev": 4.537, "bulk_modulus_gpa": 59.706, "shear_modulus_gpa": 29.928, "electronic_dielectric_constant": 3.95, "hse06_gap_between_levels_at_gamma_ev": 4.513, "failures": [], "structure_from_the_learned_potential": {"cubic_cell_side_angstrom": 11.031, "positions_angstrom": {"Al": [[10.038, 4.265, 0.56], [7.403, 9.679, 4.793], [1.004, 3.93, 3.021], [6.31, 5.278, 2.965], [5.61, 7.605, 5.159], [0.937, 0.418, 10.055]], "Nb": [[9.585, 0.148, 7.142], [3.761, 7.939, 10.778], [6.537, 8.474, 1.773], [9.377, 10.847, 1.356]], "O": [[9.697, 3.081, 10.337], [9.975, 8.085, 10.415], [0.581, 5.017, 6.146], [9.466, 9.441, 8.18], [8.252, 1.276, 8.04], [2.704, 1.598, 7.548], [10.608, 0.914, 8.913], [8.613, 7.149, 6.889], [8.527, 1.284, 2.109], [3.84, 3.122, 10.851], [6.032, 4.601, 6.784], [6.712, 6.215, 4.634], [9.982, 7.264, 1.964], [6.298, 9.028, 6.121], [1.862, 5.43, 3.697], [4.617, 4.805, 3.322], [10.141, 10.015, 2.89], [2.048, 4.412, 8.842], [10.621, 1.466, 6.348], [2.781, 0.838, 10.157], [9.254, 2.417, 4.493], [3.448, 9.749, 0.275], [10.181, 6.427, 4.367], [7.303, 7.803, 9.065], [2.521, 3.354, 2.284], [5.668, 4.414, 1.172], [3.196, 5.555, 6.693], [5.154, 1.219, 7.321], [4.397, 3.549, 8.234], [6.308, 5.376, 9.271], [8.535, 10.651, 5.78], [6.098, 8.697, 3.757], [3.624, 7.461, 1.711], [10.721, 3.499, 7.87], [3.966, 6.356, 9.533], [7.466, 3.963, 3.106], [3.865, 3.447, 5.34], [5.313, 7.056, 6.985], [5.357, 0.549, 10.405], [6.848, 6.681, 2.094], [5.489, 2.117, 2.871], [6.901, 2.703, 10.082], [3.408, 9.888, 3.377], [8.976, 4.553, 5.823], [0.199, 5.511, 0.129], [0.288, 10.041, 6.608], [1.14, 8.274, 2.026], [8.286, 0.135, 10.671], [6.639, 10.351, 8.434], [5.549, 10.244, 1.828], [10.641, 3.816, 2.081], [6.742, 0.186, 3.965], [10.454, 6.267, 8.525], [1.593, 7.453, 7.557], [6.743, 2.425, 5.325], [1.326, 9.938, 9.184], [4.103, 0.793, 5.057], [1.885, 7.594, 10.611], [3.921, 7.152, 4.551], [1.076, 2.394, 9.918], [8.682, 8.377, 4.419], [3.288, 10.133, 6.852], [8.449, 5.067, 0.318], [10.997, 0.09, 0.474], [8.144, 9.284, 1.404], [3.824, 1.064, 1.54], [1.17, 8.273, 4.456], [5.665, 8.064, 0.161], [4.347, 8.808, 8.972], [0.795, 3.107, 4.541]], "Si": [[3.755, 0.643, 6.659], [10.627, 2.544, 9.177], [3.962, 0.227, 0.096]], "Ta": [[2.892, 2.707, 9.2], [7.672, 2.205, 3.643], [3.345, 5.225, 4.738], [4.205, 3.106, 1.697], [1.673, 9.334, 7.513], [5.341, 2.934, 6.374], [10.493, 3.271, 5.798], [7.093, 0.834, 9.522], [2.696, 8.223, 3.212], [9.158, 7.742, 8.692], [1.024, 5.618, 7.776], [4.923, 0.237, 3.252], [8.573, 6.282, 5.277], [6.865, 4.428, 10.721], [10.479, 8.187, 3.517], [0.228, 7.292, 0.486], [5.951, 8.696, 8.069], [4.703, 5.52, 8.033]]}}, "structure_relaxed_by_dft": {"cubic_cell_side_angstrom": 10.991, "positions_angstrom": {"Al": [[9.978, 4.276, 0.554], [7.385, 9.651, 4.777], [0.984, 3.952, 2.979], [6.273, 5.268, 2.961], [5.568, 7.593, 5.145], [0.949, 0.413, 10.029]], "Nb": [[9.581, 0.148, 7.11], [3.73, 7.904, 10.742], [6.5, 8.459, 1.747], [9.339, 10.811, 1.345]], "O": [[9.665, 3.086, 10.3], [9.914, 8.075, 10.376], [0.596, 5.014, 6.087], [9.411, 9.389, 8.112], [8.233, 1.293, 7.986], [2.717, 1.533, 7.539], [10.583, 0.915, 8.878], [8.526, 7.089, 6.859], [8.503, 1.313, 2.067], [3.885, 3.114, 10.812], [5.931, 4.599, 6.668], [6.643, 6.209, 4.606], [9.922, 7.218, 1.967], [6.29, 8.992, 6.11], [1.834, 5.464, 3.625], [4.582, 4.774, 3.319], [10.07, 9.992, 2.906], [2.088, 4.381, 8.832], [10.64, 1.469, 6.332], [2.781, 0.835, 10.163], [9.257, 2.394, 4.473], [3.428, 9.71, 0.305], [10.18, 6.426, 4.381], [7.24, 7.745, 9.039], [2.488, 3.385, 2.228], [5.658, 4.426, 1.189], [3.124, 5.506, 6.68], [5.181, 1.181, 7.336], [4.396, 3.503, 8.181], [6.271, 5.332, 9.181], [8.531, 10.622, 5.738], [6.02, 8.722, 3.742], [3.641, 7.426, 1.723], [10.73, 3.517, 7.845], [3.954, 6.319, 9.527], [7.459, 3.981, 3.115], [3.785, 3.4, 5.294], [5.221, 7.039, 6.958], [5.344, 0.562, 10.384], [6.809, 6.675, 2.094], [5.497, 2.11, 2.863], [6.887, 2.708, 10.071], [3.402, 9.856, 3.373], [8.955, 4.53, 5.788], [0.209, 5.477, 0.091], [0.327, 10.009, 6.588], [1.122, 8.209, 2.058], [8.273, 0.149, 10.61], [6.62, 10.289, 8.43], [5.529, 10.234, 1.763], [10.544, 3.849, 2.096], [6.76, 0.193, 3.93], [10.384, 6.226, 8.483], [1.574, 7.4, 7.572], [6.73, 2.403, 5.31], [1.364, 9.906, 9.152], [4.153, 0.81, 5.07], [1.858, 7.586, 10.607], [3.889, 7.105, 4.557], [1.09, 2.383, 9.902], [8.62, 8.329, 4.394], [3.349, 10.03, 6.801], [8.417, 5.11, 0.297], [10.967, 0.066, 0.48], [8.118, 9.247, 1.375], [3.802, 1.074, 1.581], [1.188, 8.274, 4.486], [5.649, 8.045, 0.133], [4.275, 8.784, 8.945], [0.838, 3.11, 4.495]], "Si": [[3.784, 0.592, 6.663], [10.607, 2.546, 9.149], [3.969, 0.219, 0.145]], "Ta": [[2.915, 2.662, 9.195], [7.663, 2.205, 3.625], [3.278, 5.185, 4.729], [4.202, 3.118, 1.72], [1.705, 9.276, 7.491], [5.287, 2.89, 6.32], [10.489, 3.268, 5.759], [7.067, 0.849, 9.463], [2.694, 8.177, 3.226], [9.098, 7.695, 8.658], [1.013, 5.551, 7.761], [4.928, 0.214, 3.243], [8.524, 6.258, 5.231], [6.837, 4.441, 10.673], [10.461, 8.166, 3.518], [0.189, 7.255, 0.492], [5.9, 8.654, 8.046], [4.651, 5.481, 7.995]]}}, "run_times": ["melt and quench on the learned potential PET-MAD-S 1.6 (with VASP's single points, to correct its pressure), 6 runs (98 to 101 atoms): 5,911 to 6,876 s each on 4 vCPUs (Intel Xeon).", "r²SCAN+rVV10 relaxation in VASP, 6 runs (98 to 101 atoms): 405 to 1,958 s each on 16 vCPUs (AMD EPYC, Intel Xeon).", "r²SCAN response to a field in VASP, 4 runs (98 to 101 atoms): 1,965 to 2,345 s each on 16 vCPUs (AMD EPYC, Intel Xeon).", "r²SCAN+rVV10 force constants in VASP, 4 runs (98 to 101 atoms): 580 to 1,110 s each on 16 vCPUs (AMD EPYC, Intel Xeon).", "r²SCAN+rVV10 elastic constants in VASP, 6 runs (98 to 101 atoms): 863 to 1,711 s each on 16 vCPUs (AMD EPYC, Intel Xeon).", "HSE06 levels in VASP, 4 runs (98 to 101 atoms): 237 to 411 s each on 16 vCPUs (AMD EPYC).", "r²SCAN optical spectrum in VASP, 4 runs (98 to 101 atoms): 553 to 1,627 s each on 16 vCPUs (AMD EPYC, Intel Xeon)."]}